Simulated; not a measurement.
{"formula": "CoNi2Al3", "space_group": "P4/mmm", "property": "magnetic ground state among collinear orders", "method": {"name": "r²SCAN", "program": "dft", "known_error": "On metals of V to Ni other than oxides and halides in our tests, it told rightly whether a magnet has a net moment or is an antiferromagnet in 82 of 96, made strong magnets' net moments 14% too large on average, and gave moments to 13 of 22 that have no magnetic order. Its competing phases and elements may have used any of our builds. Put on one zero, their energies agreed within 0.13 meV per atom in nine of ten, but about one magnetic run in fifty ended in another state."}, "notes": ["The moments are spins alone, and a site's is that within a sphere whose radius is about 0.4 of its atom's shortest bond.", "The polarisation is averaged over about 0.1 eV.", "Moments that are too large can reverse the polarisation's sign, as they do in iron.", "r²SCAN puts the magnetic metals Cr, Fe and Co too low in energy beside many of their compounds, so one that has been made can seem unstable, most of all where that element is among its competing phases.", "In our tests r²SCAN made most magnetic metals' net moments too large, a few by over half. A weak moment can be several times too large, and even a large one may not be real."], "caution": "Some of these results are doubtful; see the notes after them.", "values": {"magnetic_order": "ferromagnetic", "kind_of_order_is_decided_in_this_method": true, "net_moment_μB_per_formula_unit": 0.92, "magnetisation_T": 0.15, "site_moments_μB": {"Co": 0.82, "Ni": 0.14}, "spin_polarisation_at_fermi_level_percent": 9, "list_of_orders": [{"order": "parallel spins", "energy_meV_per_magnetic_atom": 0}, {"order": "spins opposed in none of the Co–Co pairs at 2.88 Å, none at 4.07 Å and all at 8.43 Å", "energy_meV_per_magnetic_atom": 10.0}, {"order": "spins opposed in half of the Co–Co pairs at 2.88 Å, all at 4.07 Å and none at 8.43 Å", "energy_meV_per_magnetic_atom": 29}, {"order": "spins opposed in 1/4 of the Co–Co pairs at 2.88 Å, half at 4.07 Å and none at 8.43 Å", "energy_meV_per_magnetic_atom": 34}, {"order": "spins opposed in all of the Co–Co pairs at 2.88 Å, none at 4.07 Å and none at 8.43 Å", "energy_meV_per_magnetic_atom": 92}]}, "structure": {"cell": {"a": 2.881, "c": 8.431}, "sites": [["Co", "1a", 0, 0, 0], ["Ni", "2g", 0, 0, 0.3345], ["Al", "1d", 0.5, 0.5, 0.5], ["Al", "2h", 0.5, 0.5, 0.1632]], "relaxed_in": "r²SCAN", "starting_structure": "a calculated one from the Alexandria database"}, "ground_state": {"method": "r²SCAN", "program": "dft", "energy_above_hull_meV_per_atom": 7}, "notes_on_the_results": {"notes": ["By their coarse meshes of k-points, the list's energies can be several meV off.", "This is the lowest state found from nine collinear starts. The list's distances and energies, per Co, are from rougher runs with fewer k-points, on the structure relaxed from parallel spins. With the two compared states relaxed and with the full k-points, the best other state lies 14.2 meV per Co higher. The list leaves out further states, from +42 up."]}}